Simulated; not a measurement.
{"title": "Diffusion of Pd through NbSi₂, by Si vacancies", "series": ["Guests in NbSi₂, on the Si site", "Pd in silicides, on a non-metal's site"], "method": "Plane-wave PAW DFT in our DFT code, in a neutral periodic cell of the ideal crystal, of fixed size, at 0 K, with no zero-point energy or spin–orbit coupling. The learned potential PET-OMat-S 1.0 proposed starting structures, and gives none of the values. r²SCAN relaxed them with quicker settings: a 2×2×2 k-mesh, a smearing of 0.2 eV, coarser grids, larger cores for a host's late metals, and plane waves that fade out around 390 eV. r²SCAN's energies are single points at those structures, on a 5×5×5 mesh (interpolated from a coarser one) with that cutoff at 390 eV and a search for lower electronic and magnetic states, and are extrapolated from a smearing of 0.1 eV to none. PBEsol, RPBE and optB86b-vdW gave single points on the coarse mesh, with spin only where r²SCAN has moments and with those structures stretched to each one's own lattice, and take r²SCAN's correction for the mesh.", "search": "The potential found 29 forms and tried 80 paths between them. r²SCAN then made 21 relaxations, screened the saddles that could matter by single points, and made 10 climbing-image elastic bands, from bent starts. No saddle's vibrations were calculated. The search allows one vacancy, within 5.5 Å of the guest, and at most one host atom on a wrong site, so it leaves out clusters of vacancies. This is diffusion through the perfect lattice, while in a real film grain boundaries are often much faster.", "definitions": "The migration barrier is the highest saddle of the lowest path found on which the guest can travel without end, over the defect's lowest form. The pair has to travel as a whole, so the vacancy must also get round the guest, or leave it and come back. A binding energy is positive where the two attract. The activation energies are the highest saddle over the lone guest on its site, with and without the cost of making the vacancy, and hold at low temperature while few guests are paired. But where a vacancy costs less than the binding energy, most guests on these sites are paired in equilibrium, so the one with equilibrium vacancies counts from the pair, and equals the migration barrier. Clusters aren't allowed for. A guest that prefers another sort of site has to pay that difference too. A removed host atom goes to a reservoir at either of two limits. Each is where the host meets that pure element (body-centred cubic Nb; diamond-cubic Si) or, if that comes first, where the other element's vacancies cost nothing. Each method has its own limits, which are named as in r²SCAN. These are outer bounds, which ignore antisites, the host's other compounds and any that the guest would form. A relaxation volume is by how much the defect would swell the crystal at a fixed shape (which the bulk modulus also assumes), and directions are on the conventional cell's three axes.", "known_errors": "Against measurements, the main method's activation energies with equilibrium vacancies, taken at a pure element's chemical potential or midway between the two and not at these records' narrower limits, were 51% off on average (2.25 eV, and at worst 101% too high, for Mo in MoSi₂) for 10 cases in TiC, ZrC, NbC, NiAl, MoSi₂, TiSi₂, CoSi₂ and TiN, and 9 were too high. That misses our mark for the values. The other functionals erred alike. The cell's size and the search's limits explain a part. The rest, which wasn't tested, is probably that real samples are off stoichiometry, and diffuse by clusters of defects or along boundaries. So diffusion in a real film may be many decades faster. The barrier wasn't checked apart from the other terms. In tests, a final mesh 1.6 times as dense moved 9 barriers by 0.01 eV on average (0.4% of their size, and 0.03 eV at most), and 21 vacancies' formation energies by 0.03 eV on average (1.4% of their size, and 0.13 eV at most). Cells of twice the size moved 14 barriers by 0.09 eV on average (3.0% of their size, and 0.39 eV at most), and 12 vacancies' formation energies by 0.07 eV on average (2.3% of their size, and 0.29 eV at most). VASP in our DFT code's place moved 7 barriers by 0.01 eV on average (0.3% of their size, and 0.02 eV at most), and 4 vacancies' formation energies by 0.01 eV on average (0.3% of their size, and 0.02 eV at most). The search can miss a lower path or form. Of 53 routes that a test searched again, twice as hard and with other potentials, 4 ended with a saddle or a resting form over 0.1 eV lower, and 2 with one that much higher, by up to 23% of the barrier. Binding energies are less sure in proportion. The denser mesh moved 7 of them by 0.03 eV on average (9% of their size, and 0.06 eV at most), and the larger cells moved 10 by 0.04 eV (10%, and 0.14 eV at most).", "host": {"name": "NbSi₂", "structure": "CrSi₂ type", "space_group": "P6_222 (180)", "r²SCAN lattice constants, Å": [4.795, 4.795, 6.582], "r²SCAN bulk modulus, GPa": 185, "supercell": "162 sites, at least 13.16 Å from their images", "formation energy, eV per atom": {"r²SCAN": -0.54, "PBEsol": -0.66, "RPBE": -0.53, "optB86b-vdW": -0.53}, "r²SCAN mean Bader charges, e": {"Nb": 0.9, "Si": -0.45}, "r²SCAN chemical potentials, in eV from the pure elements'": {"Nb-rich": {"Nb": 0.0, "Si": -0.8}, "Si-rich": {"Nb": -1.61, "Si": 0.0}}}, "values": {"migration barrier, eV": {"r²SCAN": 1.07, "PBEsol": 0.92, "RPBE": 0.9, "optB86b-vdW": 0.84}, "vacancy's formation energy, eV": {"against pure Si": {"r²SCAN": 2.43, "PBEsol": 2.77, "RPBE": 2.29, "optB86b-vdW": 2.43}, "Nb-rich": {"r²SCAN": 1.63, "PBEsol": 1.78, "RPBE": 1.5, "optB86b-vdW": 1.63}, "Si-rich": {"r²SCAN": 2.43, "PBEsol": 2.77, "RPBE": 2.29, "optB86b-vdW": 2.43}}, "activation energy with equilibrium vacancies, eV": {"Nb-rich": {"r²SCAN": 2.27, "PBEsol": 2.43, "RPBE": 2.09, "optB86b-vdW": 2.21}, "Si-rich": {"r²SCAN": 3.07, "PBEsol": 3.42, "RPBE": 2.88, "optB86b-vdW": 3.01}}, "binding energy of the lowest pair, eV": {"r²SCAN": 0.44, "PBEsol": 0.26, "RPBE": 0.32, "optB86b-vdW": 0.26}, "activation energy at a fixed concentration of vacancies, eV": {"r²SCAN": 0.64, "PBEsol": 0.65, "RPBE": 0.59, "optB86b-vdW": 0.58}, "r²SCAN binding energy of a pair 5.43 Å apart, partly with the quicker settings, eV": -0.07, "the path's highest hop that moves the guest": {"in which": "an atom of Si moves 2.62 Å and the guest moves 1.25 Å", "its top over the lowest pair, eV": {"r²SCAN": 1.07, "PBEsol": 0.92, "RPBE": 0.9, "optB86b-vdW": 0.84}}, "directions": "That barrier is for travel along [0 0 1] or any equivalent. A vacancy that goes further than 5.5 Å from the guest wasn't tried, and might open more directions at that barrier.", "migration barrier in all three dimensions (an upper bound), eV": {"r²SCAN": 1.33, "PBEsol": 1.24, "RPBE": 1.2, "optB86b-vdW": 1.17}, "agreement": "r²SCAN, PBEsol, RPBE and optB86b-vdW put the migration barrier from 0.84 to 1.07 eV, a spread of 21% of r²SCAN's value."}, "rates": {"about": "Each is log₁₀ of a rate in s⁻¹, as ν exp(−E/kT) with that functional's energy. ν is 3.8 THz, the frequency in a sine-shaped well of the limiting hop's r²SCAN height, length and mass. That leaves out the entropy and the number of equivalent hops, which can add two or more decades, and an error of 0.1 eV is 0.75 decades at 400 °C.", "one pair's passages over the highest saddle": {"100 °C": {"r²SCAN": -1.9, "PBEsol": 0.2, "RPBE": 0.4, "optB86b-vdW": 1.3}, "400 °C": {"r²SCAN": 4.5, "PBEsol": 5.7, "RPBE": 5.8, "optB86b-vdW": 6.3}, "800 °C": {"r²SCAN": 7.5, "PBEsol": 8.3, "RPBE": 8.3, "optB86b-vdW": 8.6}}}, "the lowest form, in r²SCAN": {"form": "The guest lies off the sites, 1.32 Å from the nearest. Empty sites: Si (1.3 Å from the guest), Si (1.3 Å from the guest).", "guest's nearest atoms' distances, Å": {"Si": [2.55, 2.55, 2.56, 2.56], "Nb": [2.6, 2.6, 3.21, 3.21, 3.23, 3.23]}, "guest's Bader charge, e": -0.7, "guest's Bader volume, Å³": 18.9, "guest's moment, μB": 0.0, "relaxation volume, Å³": 1.6, "atoms around the guest (x y z from it, Å)": "Si -1.17 0.73 -2.14; Si 1.17 -0.73 -2.14; Si 0.05 -1.37 2.16; Si -0.05 1.37 2.16; Nb -1.30 2.26 0.01; Nb 1.30 -2.26 0.01; Nb -1.16 -2.08 -2.16; Nb 1.16 2.08 -2.16; Nb -2.38 0.03 2.18; Nb 2.38 -0.03 2.18"}, "the highest saddle, in r²SCAN": {"on a hop in which": "an atom of Si moves 2.62 Å and the guest moves 1.25 Å", "guest's nearest atoms' distances, Å": {"Si": [2.44, 2.54, 2.58, 2.72, 2.75, 3.15], "Nb": [2.69, 2.74, 2.79, 2.83, 2.92]}, "guest's Bader charge, e": -0.87, "guest's Bader volume, Å³": 16.8, "guest's moment, μB": 0.0, "relaxation volume, Å³": 5.9, "atoms around the guest (x y z from it, Å)": "Si 2.14 0.73 -0.93; Si 1.13 -0.64 2.18; Si -0.03 1.36 -2.19; Nb -0.04 -1.47 -2.25; Si -2.42 1.25 0.02; Nb -1.30 0.67 2.31; Si -0.11 -2.75 0.04; Nb -0.03 2.79 0.03; Nb 2.39 -1.52 0.10; Nb -2.53 -1.46 0.03; Si 1.13 1.95 2.20; Si -2.49 -0.03 -2.16; Si -1.26 -2.15 2.21"}, "path": {"about": "Energies here are r²SCAN's with the quicker settings, over form A, which is the lowest with the final ones. These hops can be repeated without end, and each round advances the guest by 2.19 Å along [0 0 1] on average.", "forms": {"A": {"energy, eV": 0.0, "form": "The guest lies off the sites, 1.32 Å from the nearest. Empty sites: Si (1.3 Å from the guest), Si (1.3 Å from the guest)."}, "B": {"energy, eV": 0.41, "form": "The guest is on a site of Si, 0.13 Å from its centre. Empty site: Si (3.0 Å from the guest)."}, "C": {"energy, eV": 0.23, "form": "The guest is on a site of Si, 0.16 Å from its centre. Empty site: Si (2.4 Å from the guest)."}}, "hops": [{"from": "A", "to": "B", "in which": "an atom of Si moves 2.62 Å and the guest moves 1.25 Å", "top, eV": 1.05}, {"from": "B", "to": "C", "in which": "an atom of Si moves 2.63 Å", "top, eV": 0.77}, {"from": "C", "to": "C", "in which": "the guest moves 2.25 Å", "top, eV": 0.69}, {"from": "C", "to": "B", "in which": "an atom of Si moves 2.63 Å", "top, eV": 0.77}, {"from": "B", "to": "A", "in which": "an atom of Si moves 2.62 Å and the guest moves 1.25 Å", "top, eV": 1.05}]}, "run_times": ["r²SCAN relaxation of the perfect supercell, in our DFT code (162 atoms): 75 s on 16 vCPUs (AMD EPYC).", "r²SCAN single points at the full cutoff, on the fine mesh with a search for lower electronic states, and on the coarse mesh, in our DFT code, 8 runs (161 to 162 atoms): 33 to 46 s each on one H100.", "single points in PBEsol, RPBE, optB86b-vdW, in our DFT code, 4 runs (161 to 162 atoms): 12 to 30 s each on one H100.", "relaxations of a reference crystal or molecule in each functional, in our DFT code, 8 runs (1 to 9 atoms): 5 to 38 s each on 8 vCPUs (AMD EPYC, Intel Xeon).", "a search for forms and paths with the learned potential PET-OMat-S 1.0, which only proposes structures (161 atoms): 447 s on 8 vCPUs (Intel Xeon).", "a stretch of the search for the lowest path, which is many r²SCAN relaxations and elastic bands, in our DFT code (161 atoms): 308 s on one H100.", "a search for single sites' forms with the learned potential PET-OMat-S 1.0, which only proposes structures, 2 runs (161 to 162 atoms): 66 to 357 s each on 4 vCPUs (AMD EPYC).", "r²SCAN relaxations of one site, in our DFT code, 2 runs (161 to 162 atoms): 152 to 742 s each on 8 vCPUs (AMD EPYC, AMD EPYC 9755)."]}